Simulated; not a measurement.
{"formula": "Ca5P8", "space_group": "C2/m", "property": "spin–orbit splittings at the band edges", "method": {"name": "r²SCAN with spin–orbit coupling", "program": "dft", "known_error": "In our tests on 11 semiconductors with no atom heavier than tellurium, r²SCAN's split-off energies were typically 5% under the measured ones (in Carrier and Wei, arXiv:cond-mat/0403409), while its gaps are usually too narrow, and its spin splittings have had only one test against measurement (Sakano et al., arXiv:1205.3005)."}, "notes": ["The bands, and so the gap, were made self-consistent with spin–orbit coupling, with no atom moved.", "The crystal has an inversion, which with time reversal keeps every level twofold, so no band's spins are split.", "Coordinates of k are in the reciprocal axes of the conventional cell.", "The remaining notes are on the crystal's structure and ground state.", "The gap in r²SCAN is typically 20 to 30% too narrow, by our tests."], "values": {"r²SCAN_gap_without_the_coupling_eV": 1.41, "r²SCAN_gap_with_the_coupling_eV": 1.41, "valence_top_at": "near k = (0.66, 0.01, −0.31)", "conduction_bottom_at": "near k = (0.68, 0, −0.52)", "valence_spin_splitting_meV": 0, "valence_spin_splitting_coefficient_α_eV_Å": 0, "conduction_spin_splitting_meV": 0, "conduction_spin_splitting_coefficient_α_eV_Å": 0}, "structure": {"cell": {"a": 6.911, "b": 11.9, "c": 7.487, "beta": 108.19}, "sites": [["Ca", "2a", 0, 0, 0], ["Ca", "4g", 0, 0.3251, 0], ["Ca", "4h", 0, 0.1654, 0.5], ["P", "4i", 0.2784, 0, 0.7422], ["P", "4i", 0.4474, 0, 0.3367], ["P", "8j", 0.2315, 0.3476, 0.7401]], "relaxed_in": "r²SCAN", "starting_structure": "a calculated one from the Materials Project"}, "ground_state": {"method": "r²SCAN", "program": "dft", "energy_above_hull_meV_per_atom": 0, "magnetic_order": "none"}, "notes_on_the_results": {"notes": ["Without the coupling, neither edge is a threefold level that lies clear of the other bands, so no split-off energy is given."]}, "run_times": {"this_property": ["r²SCAN+SOC single point with band energies (13 atoms, 32 k-points, with a search for the band edges): 5.0 min on 16 vCPUs (Intel Xeon)."]}}